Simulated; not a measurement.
{"formula": "BaLaMn2Se5", "space_group": "P4/mmm", "property": "magnetocrystalline anisotropy and orbital moments", "method": {"name": "r²SCAN with spin–orbit coupling, in the projected form, by second variation, summed by tetrahedra", "program": "dft", "known_error": "On 20 ferromagnetic metals in our tests, given their measured structures and orders, it had the measured easy direction for 16 and the anisotropy constant within a factor of two for 10, but another order can reverse its sign. r²SCAN has no unique form for spins that can tilt. On 60 random magnets with small cells, in the DFT code but with smearing, older PAW data and coarser k-meshes, the spin–orbit part in its multicollinear form, which we trust less, differed from the projected form's by a median of 21%, and had the other sign for 6. In the projected form, second variation came within 10% of self-consistent runs for 56 of the 58 of those that had both."}, "notes": ["The anisotropy is for 0 K, and includes the dipolar energy. We haven't tested the orbital moments against measurements.", "An element's sites are numbered as they come in the structure.", "The remaining notes are on the crystal's structure and ground state.", "Without a U, r²SCAN+rVV10 can turn an insulating sulfide or selenide with moments into a metal, as r²SCAN did GaV₄S₈ in our tests, though most such metals had no gap in HSE06 either.", "r²SCAN+rVV10 can give a metal moments that are too large, or that the real one lacks, and can choose the wrong order."], "caution": "The crystal's structure or ground state is in some doubt; see the notes after the results.", "values": {"anisotropy_constant_MJ_per_m3": -0.31, "anisotropy_energy_meV_per_magnetic_atom": -0.23, "easy_plane_at_right_angles_to": "c", "direction_is_clear_of_the_k_point_error": true, "orbital_moments_μB": {"spins along c": {"Mn": 0.016, "Se2": 0.005}, "spins along a": {"Mn": 0.022, "Se2": 0.005}}}, "structure": {"cell": {"a": 4.957, "c": 9.583}, "sites": [["Ba", "1a", 0, 0, 0], ["La", "1b", 0, 0, 0.5], ["Mn", "2h", 0.5, 0.5, 0.2562], ["Se", "1c", 0.5, 0.5, 0], ["Se", "4i", 0, 0.5, 0.3045]], "relaxed_in": "r²SCAN+rVV10", "starting_structure": "a calculated one from the Open Quantum Materials Database"}, "ground_state": {"method": "r²SCAN+rVV10", "program": "dft", "energy_above_hull_meV_per_atom": 66, "magnetic_order": "antiferromagnetic"}, "notes_on_the_results": {"notes": ["In the calculated order, spins are opposed in all of the Mn–Mn pairs at 4.67 Å and in all at 4.91 Å. The real crystal's pattern can be another.", "Spin–orbit coupling is added to the collinear state by second variation. In r²SCAN the spin moments within atomic spheres are Mn ±3.95 μB.", "The spins lie in the plane at right angles to c. Along c they cost 0.229 meV per magnetic atom more, so K = −0.312 MJ/m³, to within about 0.055 from the k-points and how they are summed.", "In meV per magnetic atom, the energy along a less that along c is made of −0.166 from spin–orbit coupling in second variation with smearing, −0.006 from removing the smearing and −0.057 from the dipolar fields between the atoms (without a sample's shape). Half the change in each element's spin–orbit energy is Ba −0.005, La −0.009, Mn +0.009, Se −0.157. That splits what two elements cause together equally between them, and would add up to the first part if second order were exact.", "Orbital moments are means over a site's atoms, projected on orthogonalised (Löwdin) atomic orbitals, in second variation, and positive where parallel to the atom's spin.", "The dipolar part is summed over the spin density of the run without spin–orbit coupling. It leaves out each atom's field on itself, taking an atom to be all the points that lie nearest to it. With touching spheres as the atoms, it would be −0.052 meV per magnetic atom, in place of −0.057.", "In its projected form, r²SCAN sees the spin density only along the direction that is being tested, so a tilt of the spins away from that direction has no exchange field.", "The finest k-mesh has 1,728 points. The directions' energies are summed on it by tetrahedra, which have no smearing but converge more slowly with the k-mesh. The density, the spin and orbital moments and the elements' shares have a Gaussian smearing of 0.1 eV. The PAW data and the cutoff, of 528 eV, are the defaults of the DFT code.", "The remaining notes are on the crystal's structure and ground state.", "The Mn ions lie on a symmetry axis and, by a rough count from the net moment, may have their d level partly filled, and no run started from a Jahn–Teller distortion that alternates from ion to ion. So r²SCAN+rVV10 could have missed a gap that needs such a distortion, or an order of the orbitals or charges."]}, "run_times": {"this_property": ["r²SCAN single point (9 atoms, 216 k-points, spin-polarised): 72 s on 4 vCPUs (Intel Xeon).", "NumPy and SciPy, dipolar sum over the spin density: 13 s on 4 vCPUs (Intel Xeon).", "r²SCAN single point with force-theorem magnetic anisotropy, continued from the converged state (9 atoms, 216 k-points, 1,728-point k-mesh for the non-self-consistent bands, spin-polarised): 9.2 min on 4 vCPUs (Intel Xeon).", "Together these used 42 vCPU-minutes."]}}